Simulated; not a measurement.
{"formula": "CuAlTeSe", "space_group": "Cc", "property": "point defect", "of": {"defect": "interstitial H"}, "method": {"name": "HSE06 supercell at one k-point, with the atoms held where r²SCAN left them after a search in PBEsol, and corrected for its size", "program": "VASP 6.6.1, with our DFT code for the band gap and the permittivities, and pydefect 0.10.1 for the correction", "known_error": "Hydrogen's levels were 0.09 eV from measured ones on average in eight semiconductors."}, "notes": ["Charges from +1 to −1 were calculated, in a supercell of 48 atoms whose images lie 10.8 Å apart. There, at one mean-value k-point, away from Γ, VASP relaxed twelve defect structures with PBEsol, and then, with r²SCAN, the best at each charge that the defect held. A relaxation stops, often at its first step in the second functional, once it is predicted to gain under 4 meV more in the first or 8 meV in the second, and that gain is counted. One that runs out of steps may have up to 50 meV left. The size correction (after Kumagai and Oba) uses a static permittivity of 9.6 to 9.9 by axis.", "Only its likeliest places were calculated, so a lower one may have been missed. Only the nearest neighbours are listed, so longer bonds may be left out.", "The remaining notes are on the crystal's structure and ground state.", "r²SCAN puts Cu's and Ag's filled d levels too high, so such a compound's gap is typically 0.6 to 1.1 eV too narrow, and can close."], "values": {"host_band_gap_eV": 2.16, "stable_charges": [1, -1], "transition_levels": [{"charges": "+1/-1", "above_valence_band_eV": 0.68, "below_conduction_band_eV": 1.48}]}, "structure": {"cell": {"a": 8.228, "b": 8.225, "c": 7.037, "beta": 124.99}, "sites": [["Cu", "4a", 0, 0.1375, 0], ["Al", "4a", 0.0245, 0.3869, 0.499], ["Te", "4a", 0.1355, 0.1218, 0.7498], ["Se", "4a", 0.1385, 0.3758, 0.2491]], "relaxed_in": "r²SCAN", "starting_structure": "a calculated one from the Open Quantum Materials Database"}, "ground_state": {"method": "r²SCAN", "program": "our DFT code", "energy_above_hull_meV_per_atom": 16, "magnetic_order": "none"}, "notes_on_the_results": {"notes": ["VASP then ran HSE06 on three of the defect's structures and on the perfect cell, with the atoms held. Those are the states that were stable in r²SCAN or might become so, and the hybrid hasn't tested any other charge. The valence-band top is the perfect cell's highest level, moved by r²SCAN's step from its k-point to the true top, and the gap of 2.2 eV is HSE06's by our DFT code. These values leave out spin–orbit coupling, which narrows the ground state's gap by 0.05 eV.", "As the Fermi level rises through the gap, the defect's charge goes from +1 to −1. (+1/−1) lies 0.68 eV above the valence-band top and 1.48 eV below the conduction-band bottom. It takes more than one electron at once (negative U), and there the charge 0 lies 0.21 eV higher.", "Counting from the valence-band top, the study from r²SCAN's energies, in the same gap, has (+1/−1) at 0.71 eV.", "At a charge of +1, it has 1 Se at 1.57 Å and 1 Cu at 1.79 Å. At a charge of −1, it has 2 Al at 1.71 to 1.79 Å."]}, "run_times": {"this_property": ["Our DFT code, r²SCAN single point (8 atoms, 60 k-points): 10 s on 4 vCPUs (Intel Xeon).", "Our DFT code, HSE06 single point with band energies (8 atoms, 60 k-points, bands at 3 k-points): 89 s on 16 vCPUs (Intel Xeon).", "Our DFT code, r²SCAN single point with band energies (8 atoms, 100 k-points, bands at 4 k-points): 20 s on 4 vCPUs (Intel Xeon).", "Our DFT code, r²SCAN DFPT Γ-point phonons, permittivity and Born charges with their ground state (8 atoms, 75 k-points, 320-point k-mesh for the density and further k-points of its own for the field's response): 83 s on 16 vCPUs (AMD EPYC).", "pydefect, finite-size charge corrections, 14 runs: 2 to 3 s each on 4 vCPUs, summing to 33 s.", "Its runs, timed or not, include those on the perfect crystal, and the semilocal search for the defect's structures."]}}